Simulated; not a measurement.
{"formula": "CsKNaAs", "space_group": "P-3m1", "property": "electric field gradients and quadrupole couplings", "method": {"name": "r²SCAN+rVV10", "program": "dft", "known_error": "In our tests on 74 crystals, 83 quadrupole couplings of various elements lay typically 10% from the measured ones, and within 25% four times in five, though small ones can be far off."}, "notes": ["The gradients are for atoms at rest. Vzz is the tensor's principal value of largest size. A coupling is the size of eQVzz/h, for the isotope's tabulated quadrupole moment Q (Stone, IAEA, INDC(NDS)-0833, 2021)."], "caution": "The crystal's structure or ground state is in some doubt; see the notes after the results.", "values": {"sites": {"Cs": {"Vzz_1e21_V_per_m2": -0.39, "asymmetry": 0.0, "isotope": "133Cs", "quadrupole_coupling_size_MHz": 0.033, "highest_NQR_line_MHz": 0.007}, "K": {"Vzz_1e21_V_per_m2": -0.75, "asymmetry": 0.0, "isotope": "39K", "quadrupole_coupling_size_MHz": 1.1, "highest_NQR_line_MHz": 0.549}, "Na": {"Vzz_1e21_V_per_m2": 2.0, "asymmetry": 0.0, "isotope": "23Na", "quadrupole_coupling_size_MHz": 5.04, "highest_NQR_line_MHz": 2.52}, "As": {"Vzz_1e21_V_per_m2": 0.31, "asymmetry": 0.0, "Vzz_axis": "along c", "isotope": "75As", "quadrupole_coupling_size_MHz": 2.35, "highest_NQR_line_MHz": 1.17}}}, "structure": {"cell": {"a": 5.352, "c": 11.432}, "sites": [["Cs", "2d", "1/3", "2/3", 0.0994], ["K", "2d", "1/3", "2/3", 0.4212], ["Na", "2c", 0, 0, 0.2818], ["As", "2d", "1/3", "2/3", 0.7255]], "relaxed_in": "r²SCAN+rVV10", "starting_structure": "a calculated one from the Open Quantum Materials Database"}, "ground_state": {"method": "r²SCAN+rVV10", "program": "dft", "energy_above_hull_meV_per_atom": 0, "magnetic_order": "none"}, "notes_on_the_results": {"notes": ["By Löwdin's projections, As's p orbital along the axis of Vzz holds 1.48 electrons, and the two across it 1.47 each on average. These counts move charge from anions to cations, so they compare only between sites with like neighbours, and to about 0.03 electron. In our tests an imbalance of under 0.2 electron followed the gradient poorly.", "The remaining notes are on the crystal's structure and ground state.", "At its size, the gap in r²SCAN+rVV10 is typically 20 to 40% too narrow, by our tests, and can be under half the real one."]}, "run_times": {"this_property": ["r²SCAN+rVV10 single point with electric field gradients (8 atoms, 196 k-points): 34 s on 4 vCPUs (Intel Xeon).", "r²SCAN+rVV10 single point (8 atoms, 196 k-points): 29 s on 4 vCPUs (Intel Xeon).", "Together these used 4.2 vCPU-minutes."]}}